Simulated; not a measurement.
{"formula": "BaCrO3", "space_group": "P6_3/mmc", "property": "Bader charges", "method": {"name": "r²SCAN+U (U = 1 eV on Cr), with Bader's analysis of the density", "program": "our DFT code", "known_error": "In our tests on over 100 crystals, our DFT code's and VASP's mean charges of an element differed by 0.01 e in the median, and by about 0.3 e at most, in perchlorates, where our DFT code's match a calculation with all the electrons."}, "notes": ["Sites are numbered by element in the order of the structure's list, and are given only where an element's atoms differ by 0.05 e or more.", "A Bader charge is not an oxidation state: in a salt it's usually smaller, and in an alloy it also counts how the atoms share the space.", "Our own script averages the atoms' charges, and gives any maximum of the density on a bond between two like atoms of a non-metal or metalloid to those atoms.", "Electrons between the atoms, as in an electride, count as an atom's unless the density has a maximum there.", "The remaining notes are on the crystal's structure and ground state.", "r²SCAN+U can choose the wrong magnetic order, or give one to a crystal that really has none."], "caution": "The crystal's structure or ground state is in some doubt; see the notes after the results.", "structure": {"cell": {"a": 5.658, "c": 9.267}, "sites": [["Ba", "2a", 0, 0, 0], ["Ba", "2c", "1/3", "2/3", 0.25], ["Cr", "4f", "1/3", "2/3", 0.6104], ["O", "6g", 0.5, 0, 0], ["O", "6h", 0.8126, 0.6252, 0.25]], "relaxed_in": "r²SCAN+U (U = 1 eV on Cr)", "starting_structure": "a calculated one from the Materials Project"}, "values": {"mean_charges_e": {"Ba": 1.61, "Cr": 2.0, "O": -1.2}, "charges_of_unlike_sites_e": {"O1": -1.23, "O2": -1.18}, "mean_basin_volumes_Å3": {"Ba": 21.2, "Cr": 6.8, "O": 12.1}}, "ground_state": {"method": "r²SCAN+U", "program": "our DFT code", "energy_above_hull_meV_per_atom": 64, "magnetic_order": "ferromagnetic"}, "notes_on_the_results": {"notes": ["The remaining notes are on the crystal's structure and ground state.", "The Cr ions lie on a symmetry axis and, by a rough count from the net moment, may have their d level partly filled. Uniform strains that split it led to no clearly lower state, but no run started from a Jahn–Teller distortion that alternates from ion to ion. So r²SCAN+U could have missed a gap that needs such a distortion, or an order of the orbitals or charges.", "The crystal comes out as a metal with its U, which suits insulators: a U favours moments, and an order of charges or orbitals that would open a gap can be missed."]}, "run_times": {"this_property": ["Our DFT code, r²SCAN+U single point with Bader charges (20 atoms, 486 k-points, spin-polarised): 35 s on 16 vCPUs (AMD EPYC)."]}}